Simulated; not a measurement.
{"formula": "MgZnTeSe", "space_group": "R3m", "property": "Seebeck coefficient against doping and temperature", "of": {"carriers": "electrons"}, "method": {"name": "Boltzmann equation at a constant relaxation time, on HSE06's bands with spin–orbit coupling, as our own script fitted them to its levels and r²SCAN's", "program": "The DFT code and BoltzTraP2 26.3.1", "known_error": "In our only tests with gaps over 1 eV in r²SCAN, on three oxides and TiCoSb, whose gaps reach 2.2 eV, it fell short of all 14 measured coefficients, typically by a third."}, "notes": ["BoltzTraP2 interpolated the bands from 137 k-points that symmetry leaves distinct, and misses further points near the edges by about 1 meV.", "Each mass is that of one parabolic band with as many electrons and the same conductivity or Seebeck coefficient.", "The values without an axis are for grains of all orientations side by side.", "While one sign of carrier conducts, the coefficient depends on how the relaxation time changes with energy, and not on its length. The second set of values has scattering in proportion to the density of states, which in doped crystals missed measurements by more, nearly always falling short, and sometimes had the wrong sign.", "Doping only moves the Fermi level in the static crystal's bands, which is crude at 10²¹ per cm³. Phonon drag and polarons are left out, and whether the crystal can be so doped or so heated isn't calculated.", "The remaining notes are on the crystal's structure and ground state.", "The gap in r²SCAN+rVV10 is typically 20 to 30% too narrow, by our tests.", "With spin–orbit coupling a gap in r²SCAN+rVV10 is usually too narrow, so it needn't be nearer the real one than the gap without."], "caution": "Some of these results are doubtful; see the notes after them.", "values": {"net_doping_per_cm3": [1e+18, 1e+19, 1e+20, 1e+21], "seebeck_coefficient_microvolt_per_K": {"300 K": [-262, -100, -31, null], "600 K": [-354, -171, -74, null], "900 K": [-418, -231, -121, null]}, "seebeck_coefficient_with_scattering_by_density_of_states_microvolt_per_K": {"300 K": [-213, -64, 8, null], "600 K": [-298, -120, 5, null], "900 K": [-350, -162, -12, null]}, "seebeck_coefficient_by_axis_microvolt_per_K": {"a": {"300 K": [-262, -99, -30, null], "600 K": [-352, -170, -71, null], "900 K": [-416, -229, -117, null]}, "c": {"300 K": [-263, -101, -32, null], "600 K": [-355, -173, -79, null], "900 K": [-422, -236, -128, null]}}, "conductivity_over_relaxation_time_1e18_per_ohm_m_s": {"300 K": [0.17, 1.6, 12, null], "600 K": [0.16, 1.5, 12, null], "900 K": [0.14, 1.4, 11, null]}, "conductivity_over_relaxation_time_by_axis_1e18_per_ohm_m_s": {"a": {"300 K": [0.16, 1.5, 11, null], "600 K": [0.15, 1.5, 11, null], "900 K": [0.14, 1.3, 10, null]}, "c": {"300 K": [0.17, 1.6, 13, null], "600 K": [0.16, 1.6, 13, null], "900 K": [0.15, 1.5, 12, null]}}, "fermi_level_above_the_conduction_band_bottom_eV": {"300 K": [-0.01, 0.09, 0.4, null], "600 K": [-0.08, 0.07, 0.37, null], "900 K": [-0.17, 0.02, 0.33, null]}, "conductivity_mass_in_electron_masses": {"300 K": [0.17, 0.18, 0.24, null], "600 K": [0.18, 0.19, 0.24, null], "900 K": [0.2, 0.2, 0.26, null]}, "seebeck_mass_in_electron_masses": {"300 K": [0.16, 0.17, 0.22, null], "600 K": [0.17, 0.17, 0.27, null], "900 K": [0.19, 0.19, 0.33, null]}, "highest_power_factor_over_relaxation_time_1e10_W_per_m_K2_s": {"300 K": 3.9, "600 K": 14, "900 K": 32}, "doping_at_that_power_factor_per_cm3": {"300 K": 2e+20, "600 K": 2e+20, "900 K": 3e+20}, "seebeck_coefficient_at_that_power_factor_microvolt_per_K": {"300 K": -44, "600 K": -80, "900 K": -112}, "with_a_coefficient_of_at_least_100_microvolt_per_K": {"highest_power_factor_over_relaxation_time_1e10_W_per_m_K2_s": {"300 K": 1.6, "600 K": 4.5}, "doping_at_that_power_factor_per_cm3": {"300 K": 6e+18, "600 K": 2e+19}, "seebeck_coefficient_at_that_power_factor_microvolt_per_K": {"300 K": -134, "600 K": -124}}, "gap_of_these_bands_eV": 2.25}, "structure": {"cell": {"a": 4.263, "c": 20.817}, "sites": [["Mg", "3a", 0, 0, 0], ["Zn", "3a", 0, 0, 0.4881], ["Te", "3a", 0, 0, 0.8654], ["Se", "3a", 0, 0, 0.37]], "relaxed_in": "r²SCAN+rVV10", "starting_structure": "a calculated one, made by putting other elements into a structure from the Materials Project or the Crystallography Open Database and relaxing it with the learned potential PET-OMat"}, "ground_state": {"method": "r²SCAN+rVV10", "program": "dft", "energy_above_hull_meV_per_atom": 38, "magnetic_order": "none"}, "notes_on_the_results": {"notes": ["The bands are r²SCAN's, corrected by a fit to HSE06's own levels at 56 k-points. Near the edges the fit misses a point that is left out of it by about 1 meV, on average.", "The bands have a gap of 2.25 eV, against a gap of 1.97 eV in r²SCAN with spin–orbit coupling.", "Within 0.3 eV of their bottom, the conduction bands have minima at Γ (one valley).", "A null Seebeck coefficient at one doping is where the Fermi level would lie over 0.5 eV beyond the gap, which wasn't calculated.", "The highest power factor is sought among the dopings of 10¹⁷ to 10²¹ per cm³ that give the coefficient the carriers' own sign, and leave the Fermi level within 0.5 eV of the gap. At 300, 600 and 900 K it is still rising at one of those limits. At 300 and 600 K its coefficient is under 100 μV/K in size, so the carriers' own conduction of heat would leave a poor thermoelectric."]}, "run_times": {"this_property": ["r²SCAN single point, 2 runs (4 atoms): 8 s (108 k-points) and 24 s (392 k-points) on 4 vCPUs.", "r²SCAN single point with band energies, 2 runs (4 atoms, 108 k-points): 4 s (bands at 3 k-points) and 12 s (bands at 68 k-points) on 4 vCPUs (Intel Xeon).", "r²SCAN+SOC single point with band energies, 5 runs (4 atoms, 108 k-points): from 11 s (bands at 8 k-points) to 25 s (bands at 48 k-points) on 4 vCPUs, summing to 91 s.", "Gaussian-process model of a hybrid's correction to the bands, 3 runs: 1 to 2 s each on 4 vCPUs (AMD EPYC), summing to 4 s.", "HSE06+SOC single point with band energies, 2 runs (4 atoms, 49 k-points, light settings): 52 s (bands at 20 k-points) and 72 s (bands at 28 k-points) on 16 vCPUs (AMD EPYC).", "BoltzTraP2, band interpolation and Boltzmann transport (4 atoms, 10 bands, 137 irreducible k-points): 14 s on 4 vCPUs (AMD EPYC).", "BoltzTraP2, band interpolation and search for valleys (4 atoms, 10 bands, 137 irreducible k-points): 14 s on 4 vCPUs (AMD EPYC).", "Together these used 44 vCPU-minutes."]}}